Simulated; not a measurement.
{"formula": "PbMnI4", "space_group": "C2/m", "property": "effective masses", "method": {"name": "r²SCAN+U+rVV10 without spin–orbit coupling or phonons, as the bare bands' conductivity masses, averaged over each edge's carriers at 300 K", "program": "The DFT code and BoltzTraP2 26.3.1", "known_error": "We have no test on magnets, whose masses depend strongly on the functional and the U."}, "notes": ["The layers lie in the bc plane.", "A carrier's mass is the harmonic mean over directions.", "The distance to the next band is the least at one k-point, among the states within 0.1 eV of the edge.", "Spin–orbit coupling on its heavy atoms can change the masses markedly.", "The moments are held in their order, which a real crystal may have lost at 300 K. Another order, even of nearly the same energy, can halve or double a heavy mass.", "These masses can depend strongly on the U, and with the same U two codes differed by a quarter in one of our tests. Real carriers in such a crystal may hop as small polarons, which are left out.", "The remaining notes are on the crystal's structure and ground state.", "In our tests on five chlorides and bromides, the gap in r²SCAN with a U was up to 1.5 eV too narrow.", "With spin–orbit coupling a gap in r²SCAN+U+rVV10 is usually too narrow, so it needn't be nearer the real one than the gap without.", "r²SCAN+U+rVV10 can choose the wrong magnetic order, or give one to a crystal that really has none."], "values": {"electron_mass_mₑ": 0.58, "electron_masses_by_direction_mₑ": {"along c": 0.37, "along b": 0.41, "normal to the bc plane": 12}, "electron_mass_within_layers_mₑ": 0.39, "electron_density_of_states_mass_mₑ": 1.4, "effective_density_of_conduction_states_at_300_K_per_cm3": 4.3e+19, "distance_to_the_next_conduction_band_of_its_spin_eV": 0.02, "hole_mass_mₑ": 0.84, "hole_masses_by_direction_mₑ": {"at 12° from c": 0.48, "along b": 1.3, "at 12° from the normal to the bc plane": 1.5}, "hole_mass_within_layers_mₑ": 0.71, "hole_density_of_states_mass_mₑ": 1.1, "effective_density_of_valence_states_at_300_K_per_cm3": 2.9e+19, "distance_to_the_next_valence_band_of_its_spin_eV": 0.2}, "structure": {"cell": {"a": 15.674, "b": 4.316, "c": 7.731, "beta": 118}, "sites": [["Pb", "2a", 0, 0, 0], ["Mn", "2d", 0, 0.5, 0.5], ["I", "4i", 0.1228, 0, 0.7645], ["I", "4i", 0.3712, 0, 0.6772]], "relaxed_in": "r²SCAN+U+rVV10 (U = 1.7 eV on Mn)", "starting_structure": "a calculated one from the Alexandria database"}, "ground_state": {"method": "r²SCAN+U+rVV10", "program": "dft", "energy_above_hull_meV_per_atom": 21, "magnetic_order": "antiferromagnetic"}, "notes_on_the_results": {"notes": ["The magnetic cell is twice as large as the crystal's primitive cell. That folds the bands, so the next band can be the same one, brought from another wavevector."]}, "run_times": {"this_property": ["r²SCAN+U+rVV10 single point with band energies, 7 runs (12 atoms, 120 k-points, spin-polarised): from 14 s (bands at 38 k-points) to 82 s (bands at 254 k-points) on 16 vCPUs, summing to 4.7 min.", "BoltzTraP2, band interpolation and Boltzmann transport (12 atoms, 16 bands, 569 irreducible k-points): 29 s on 4 vCPUs (Intel Xeon).", "Together these used 77 vCPU-minutes."]}}